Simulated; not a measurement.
{"formula": "CsTl2WBr8", "space_group": "P2/m", "property": "altermagnetism and spin splitting", "method": {"name": "r²SCAN+U+rVV10 (U = 3 eV on W)", "program": "dft", "known_error": "Its classing of a given order agreed with a second analysis for all 137 antiferromagnets in our tests, so it is as sure as the calculated order and structure."}, "notes": ["These values belong to the calculated collinear order, which may well not be the real one, and another order would have others.", "The values leave out spin–orbit coupling.", "The remaining notes are on the crystal's structure and ground state.", "The magnetic orders were compared without spin–orbit coupling, which is strong on W, and can change which is lowest.", "r²SCAN+U+rVV10 can choose the wrong magnetic order, or give one to a crystal that really has none."], "caution": "The crystal's structure or ground state is in some doubt; see the notes after the results.", "values": {"is_altermagnet": false, "largest_spin_moment_within_a_sphere_μB": 1.33}, "structure": {"cell": {"a": 6.262, "b": 9.881, "c": 7.197, "beta": 114.21}, "sites": [["Cs", "1a", 0, 0, 0], ["Tl", "2k", 0, 0.2357, 0.5], ["W", "1b", 0, 0.5, 0], ["Br", "2m", 0.3257, 0, 0.6828], ["Br", "2n", 0.223, 0.5, 0.7797], ["Br", "4o", 0.2699, 0.3167, 0.2271]], "relaxed_in": "r²SCAN+U+rVV10 (U = 3 eV on W)", "starting_structure": "a calculated one from the Alexandria database"}, "ground_state": {"method": "r²SCAN+U+rVV10", "program": "dft", "energy_above_hull_meV_per_atom": 103, "magnetic_order": "antiferromagnetic"}, "notes_on_the_results": {"notes": ["In the calculated order, spins are parallel out to 7.35 Å, and opposed in all of the W–W pairs at 9.88 Å and in none at 11.31 Å. The real crystal's pattern can be another.", "It isn't an altermagnet, since a translation takes one spin's atoms to the other's, which makes the two spins' bands the same at every k-point. None of the orders that were searched is one.", "The remaining notes are on the crystal's structure and ground state.", "The crystal comes out as a metal with its U, which suits insulators: a U favours moments, and an order of charges or orbitals that would open a gap can be missed."]}}